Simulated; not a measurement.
{"formula": "CaScSn2", "space_group": "Amm2", "property": "Mössbauer parameters", "of": {"nucleus": "119Sn"}, "method": {"name": "r²SCAN", "program": "dft", "known_error": "In our tests its isomer shifts missed 27 measured ones by 0.12 mm/s on average, and its splittings were typically a quarter off, and too large for tin(II)."}, "notes": ["The parameters are for atoms at rest. Velocities are for the γ ray of 23.87 keV. The splitting has the sign of eQVzz, for the excited level's tabulated quadrupole moment Q of −132 mb (Stone, IAEA, INDC(NDS)-0833, 2021). A site's number counts its element's sites in the structure's order.", "The isomer shift is against CaSnO₃ or SnO₂, from the density at the nucleus by a straight line that is fitted to the measured shifts of 27 sites. How well it ranks similar crystals hasn't been tested.", "Spin–orbit coupling is left out, which can move the gradients at and beside Sn. In our tests it moved some heavy elements' by next to nothing, and Bi's in Bi₂Se₃ by over half."], "values": {"sites": {"Sn1": {"isomer_shift_mm_per_s": 1.94, "quadrupole_splitting_mm_per_s": 1.12, "Vzz_1e21_V_per_m2": -13.4, "asymmetry": 0.26, "Vzz_axis": "along b"}, "Sn2": {"isomer_shift_mm_per_s": 1.99, "quadrupole_splitting_mm_per_s": 1.38, "Vzz_1e21_V_per_m2": -16.4, "asymmetry": 0.35, "Vzz_axis": "along b"}}, "mean_isomer_shift_mm_per_s": 1.96}, "structure": {"cell": {"a": 4.213, "b": 4.514, "c": 11.213}, "sites": [["Ca", "2a", 0, 0, 0], ["Sc", "2b", 0.5, 0, 0.2638], ["Sn", "2a", 0, 0, 0.7286], ["Sn", "2b", 0.5, 0, 0.5457]], "relaxed_in": "r²SCAN", "starting_structure": "a guess, made by putting other elements into a known structure and scaling its cell"}, "ground_state": {"method": "r²SCAN", "program": "dft", "energy_above_hull_meV_per_atom": 108, "magnetic_order": "none"}, "notes_on_the_results": {"notes": ["By Löwdin's projections, Sn1's valence shell holds 1.43 s and 3.17 p electrons, of which the p orbital along the axis of Vzz holds 1.22 electrons, and the two across it 0.97 each on average; Sn2's valence shell holds 1.42 s and 3.16 p electrons, of which the p orbital along the axis of Vzz holds 1.23 electrons, and the two across it 0.96 each on average. These counts move charge from anions to cations, so they compare only between sites with like neighbours, and to about 0.03 electron. In our tests such counts followed large changes of a gradient, but not always those of about 10%. In a few test crystals an s electron was worth about +3.6 mm/s of shift, and a p electron −0.4."]}, "run_times": {"this_property": ["r²SCAN single point with electric field gradients, 2 runs (4 atoms): 19 s (3,840 k-points) and 29 s (9,600 k-points) on 16 vCPUs (AMD EPYC).", "r²SCAN single point (4 atoms, 1,944 k-points): 55 s on 4 vCPUs (AMD EPYC).", "Together these used 16 vCPU-minutes."]}}